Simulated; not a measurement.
{"formula": "Rb4SrU3O12", "space_group": "Im-3m", "property": "orbital make-up of the electronic states", "method": {"name": "r²SCAN, with Löwdin's projections of the states", "program": "our DFT code", "known_error": "In our tests on 61 crystals, our DFT code and VASP agreed within 0.05 eV on a centre and 1 point on a share nine times in ten, but another choice of orbitals often changes a share by 10 to 60% of itself, and typically moves a centre by 0.1 eV, or by 0.3 for an early metal's d and 0.7 for a metal's p."}, "notes": ["Our DFT code projects the states on free atoms' orbitals, made orthogonal by Löwdin's method, and our own script averages over energy, so counts and shares are approximate.", "A shell's centre is the mean energy of the middle 80% of its filled states, over all its element's atoms, and its marks are the means around their 10% and 90% points. Its count includes its share of the bonds, so a formally empty shell has one too.", "What a shell has below the lowest energy that is counted, as in the 2s bands of N, O and F, is left out, so its count can be short.", "Energies are from the valence-band top, and states are counted down to −12 eV, or −17 for Rb 4p. A shell may have gaps between its marks, so its centre is a mean and needn't be a level. Weight in a distant band can pull a mark far out, and the centre too.", "In reality the 5f states of U are much changed by spin–orbit coupling and by correlation, which are left out, so their figures are only a rough guide.", "The shares of the highest filled and the lowest empty state are means over any states that are degenerate with them. Those within 0.3 eV can differ, since a flatter band nearby can outweigh that state.", "The rest of the states lies in shells that aren't named, such as most elements' outer s, or in no orbital, as between the atoms. Most metals' empty p shells aren't projected on, so their neighbours' counts and shares take in part of that weight.", "The empty d shell of Sr is projected on for the shares, and not for the counts.", "The d shells of Sr and U are wide enough to take in part of the neighbours' states, so their weight in the filled states can be too high.", "These states are calculated without spin–orbit coupling, which would split Rb 4p.", "The remaining notes are on the crystal's structure and ground state.", "Where empty 5f levels set the gap, that in r²SCAN can be far narrower than a hybrid functional's, and we haven't tested it against measurement.", "With spin–orbit coupling a gap in r²SCAN is usually too narrow, so it needn't be nearer the real one than the gap without."], "values": {"filled_shells": {"Rb 4p": {"electrons_per_atom": 5.9, "centre_eV": -9.08, "lower_mark_eV": -9.2, "upper_mark_eV": -8.9}, "U 6d": {"electrons_per_atom": 1.8, "centre_eV": -2.94, "lower_mark_eV": -4.8, "upper_mark_eV": -1.7}, "U 5f": {"electrons_per_atom": 2.5, "centre_eV": -1.76, "lower_mark_eV": -2.6, "upper_mark_eV": -0.6}, "O 2p": {"electrons_per_atom": 4.7, "centre_eV": -1.91, "lower_mark_eV": -3.3, "upper_mark_eV": -0.4}}, "shares_within_0.3_eV_of_the_valence_band_top_percent": {"O 2p": 85, "U 5f": 7, "Sr 4d": 1, "the rest": 7}, "shares_within_0.3_eV_of_the_conduction_band_bottom_percent": {"U 5f": 99, "the rest": 1}, "shares_of_the_highest_filled_state_percent": {"O 2p": 81, "U 5f": 8, "the rest": 11}, "shares_of_the_lowest_empty_state_percent": {"U 5f": 100}}, "structure": {"cell": {"a": 8.77}, "sites": [["Rb", "8c", 0.25, 0.25, 0.25], ["Sr", "2a", 0, 0, 0], ["U", "6b", 0, 0.5, 0.5], ["O", "12d", 0.25, 0, 0.5], ["O", "12e", 0.2801, 0, 0]], "relaxed_in": "r²SCAN", "starting_structure": "a calculated one from the Alexandria database"}, "ground_state": {"method": "r²SCAN", "program": "our DFT code", "energy_above_hull_meV_per_atom": 0, "magnetic_order": "none"}, "notes_on_the_results": {"notes": ["The highest energy at which Rb 4p holds most of the states is −8.94 eV, and the next band begins 4.90 eV above that."]}, "run_times": {"this_property": ["Our DFT code, r²SCAN single point with density of states, 2 runs (20 atoms, 4×4×4 k-mesh, 9×9×9 k-mesh for the density of states): 21 to 25 s each on 16 vCPUs (Intel Xeon).", "Of these, the runs added for the analysis of the shells (methods run: r²SCAN) used 6.7 vCPU-minutes.", "Of these, the runs added for the analysis of the band edges (methods run: r²SCAN) used 5.6 vCPU-minutes.", "A calculation may also rest on runs that weren't added for it."]}}